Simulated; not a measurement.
{"formula": "TiSb2", "space_group": "I4/mcm", "property": "Seebeck coefficient against doping and temperature", "of": {"carriers": "holes"}, "method": {"name": "Boltzmann equation at a constant relaxation time, on HSE06's bands with spin–orbit coupling, as our own script fitted them to its levels and r²SCAN's", "program": "The DFT code and BoltzTraP2 26.3.1", "known_error": "In our tests on five undoped semimetals at 300 K, it had the wrong sign in two, and missed the measured coefficients by 8 to 79 μV/K, while it gave another, Fe₂VAl, a false gap of about 1 eV. In later tests with the DFT code on ScAs and WSi₂, whose bands overlap by over 1 eV, it had the right signs, and missed their small coefficients by up to 7 μV/K. Our only test on a doped crystal whose bands overlap by over 0.1 eV in r²SCAN was Cu₃SbSe₄, which is really a semiconductor, and there it missed measured coefficients by up to 370 μV/K."}, "notes": ["Each mass is that of one parabolic band with as many holes and the same conductivity or Seebeck coefficient. Those are of the holes alone, and count the undoped crystal's own among them.", "The values without an axis are for grains of all orientations side by side.", "While one sign of carrier conducts, the coefficient depends on how the relaxation time changes with energy, and not on its length. The second set of values has scattering in proportion to the density of states, which in doped crystals missed measurements by more, nearly always falling short, and sometimes had the wrong sign. Among undoped semimetals it had the measured sign in CoSi, NbP, NbAs, TaAs and ScAs, but on r²SCAN's bands not in Fe₂VAl.", "Doping only moves the Fermi level in the static crystal's bands, which is crude at 10²¹ per cm³. Phonon drag and polarons are left out, and whether the crystal can be so doped or so heated isn't calculated."], "caution": "Some of these results are doubtful; see the notes after them.", "structure": {"cell": {"a": 6.695, "c": 5.804}, "sites": [["Ti", "4a", 0, 0, 0.25], ["Sb", "8h", 0.1518, 0.6518, 0]], "relaxed_in": "r²SCAN", "starting_structure": "a measured one from the Crystallography Open Database"}, "values": {"net_doping_per_cm3": [1e+18, 1e+19, 1e+20, 1e+21], "seebeck_coefficient_microvolt_per_K": {"300 K": [-18, -18, -18, 14], "600 K": [-31, -30, -28, 27], "900 K": [-29, -29, -24, 36]}, "seebeck_coefficient_with_scattering_by_density_of_states_microvolt_per_K": {"300 K": [8, 8, 8, -5], "600 K": [12, 12, 11, -2], "900 K": [12, 12, 11, 4]}, "seebeck_coefficient_by_axis_microvolt_per_K": {"a": {"300 K": [-9, -8, -7, 14], "600 K": [-14, -14, -11, 25], "900 K": [-14, -13, -9, 32]}, "c": {"300 K": [-34, -34, -35, 13], "600 K": [-56, -56, -55, 30], "900 K": [-54, -53, -49, 42]}}, "conductivity_over_relaxation_time_1e18_per_ohm_m_s": {"300 K": [69, 68, 66, 56], "600 K": [70, 70, 68, 64], "900 K": [76, 75, 74, 75]}, "conductivity_over_relaxation_time_by_axis_1e18_per_ohm_m_s": {"a": {"300 K": [62, 62, 61, 63], "600 K": [64, 64, 64, 67], "900 K": [70, 69, 69, 73]}, "c": {"300 K": [82, 81, 76, 43], "600 K": [81, 81, 77, 57], "900 K": [88, 87, 85, 77]}}, "undoped_seebeck_coefficient_microvolt_per_K": {"300 K": -18, "600 K": -31, "900 K": -29}, "undoped_seebeck_coefficient_with_scattering_by_density_of_states_microvolt_per_K": {"300 K": 8, "600 K": 12, "900 K": 12}, "undoped_seebeck_coefficient_by_axis_microvolt_per_K": {"a": {"300 K": -9, "600 K": -14, "900 K": -14}, "c": {"300 K": -34, "600 K": -56, "900 K": -54}}, "undoped_conductivity_over_relaxation_time_1e18_per_ohm_m_s": {"300 K": 69, "600 K": 70, "900 K": 76}, "undoped_conductivity_over_relaxation_time_by_axis_1e18_per_ohm_m_s": {"a": {"300 K": 62, "600 K": 64, "900 K": 70}, "c": {"300 K": 82, "600 K": 82, "900 K": 88}}, "undoped_carriers_of_each_sign_per_cm3": {"300 K": 4.2e+20, "600 K": 4.9e+20, "900 K": 6.2e+20}, "fermi_level_below_the_valence_band_top_eV": {"300 K": [0.69, 0.69, 0.7, 0.86], "600 K": [0.7, 0.7, 0.71, 0.85], "900 K": [0.71, 0.71, 0.72, 0.84]}, "conductivity_mass_in_electron_masses": {"300 K": [0.36, 0.36, 0.37, 0.54], "600 K": [0.4, 0.4, 0.41, 0.54], "900 K": [0.45, 0.45, 0.45, 0.54]}, "seebeck_mass_in_electron_masses": {"300 K": [0.43, 0.43, 0.43, 0.88], "600 K": [0.49, 0.49, 0.51, 1.0], "900 K": [0.67, 0.67, 0.71, 1.2]}, "highest_power_factor_over_relaxation_time_1e10_W_per_m_K2_s": {"300 K": 1.0, "600 K": 4.6, "900 K": 9.5}, "doping_at_that_power_factor_per_cm3": {"300 K": 1e+21, "600 K": 1e+21, "900 K": 1e+21}, "seebeck_coefficient_at_that_power_factor_microvolt_per_K": {"300 K": 14, "600 K": 27, "900 K": 36}, "overlap_of_these_bands_eV": 0.87}, "ground_state": {"method": "r²SCAN", "program": "dft", "energy_above_hull_meV_per_atom": 0, "magnetic_order": "none"}, "notes_on_the_results": {"notes": ["The bands are r²SCAN's, corrected by a fit to HSE06's own levels at 74 k-points. Near the edges the fit misses a point that is left out of it by about 20 meV, on average.", "The bands have an overlap of 0.87 eV, against an overlap of 0.73 eV in r²SCAN with spin–orbit coupling. A narrow gap or an overlap can change much with the method, and these results with it. HSE06 was made self-consistent on a thin k-mesh, which can widen a narrow gap by about 0.05 eV.", "Within 0.3 eV of their top, the valence bands have maxima at the zone-boundary point k = (1, 0, 0) (one valley). Here k is in the reciprocal axes of the conventional cell. Valleys with a barrier of under 15 meV between them count as one.", "BoltzTraP2 interpolated the bands from 744 k-points that symmetry leaves distinct, and misses further points in and around the overlap by about 5 meV.", "If the real crystal has a gap, even HSE06 may leave it too narrow or closed, since the structure was relaxed without one, which can move the bonds that set it.", "The undoped crystal's own electrons and holes change the coefficient by 10 μV/K or more up to 10²¹ per cm³ at 300 K, up to 10²¹ at 600 K and up to 10²¹ at 900 K, and the second set's often at heavier doping and lower temperature too. Those values, of which some even have their sign reversed, hang on the overlap, and on giving electrons and holes the same relaxation time.", "The undoped values hang on the overlap, and the coefficient above all on the assumption that electrons and holes have the same relaxation time. At 300, 600 and 900 K the two sets disagree even in its sign, so the bands alone don't settle it.", "The highest power factor is sought among the dopings of 10¹⁷ to 10²¹ per cm³ that give the coefficient the carriers' own sign, and leave the Fermi level within 0.5 eV of the overlap. At 300, 600 and 900 K it is still rising at one of those limits. At 300, 600 and 900 K its coefficient is under 100 μV/K in size, so the carriers' own conduction of heat would leave a poor thermoelectric.", "The remaining notes are on the crystal's structure and ground state.", "Learned potentials relaxed some other structures of this formula and put them higher, and DFT didn't calculate them, so one may still be lower."]}, "run_times": {"this_property": ["r²SCAN+SOC single point with band energies, 11 runs (6 atoms, 360 k-points): from 8 s (bands at 14 k-points) to 22 s (bands at 127 k-points) on 16 vCPUs (AMD EPYC), summing to 2.9 min.", "Gaussian-process model of a hybrid's correction to the bands, 4 runs: 2 to 3 s each on 4 vCPUs (Intel Xeon), summing to 9 s.", "HSE06+SOC single point with band energies, 3 runs (6 atoms, 3×3×3 k-mesh, light settings): from 4.8 min (bands at 20 k-points) to 5.6 min (bands at 28 k-points) on 16 vCPUs (AMD EPYC), summing to 16 min.", "BoltzTraP2, band interpolation and Boltzmann transport (6 atoms, 9 bands, 744 irreducible k-points): 27 s on 4 vCPUs (Intel Xeon).", "BoltzTraP2, band interpolation and search for valleys (6 atoms, 9 bands, 744 irreducible k-points): 22 s on 4 vCPUs (Intel Xeon).", "Together these used 5.1 vCPU-hours."]}}